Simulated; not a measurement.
{"formula": "Zn3TeS2", "space_group": "Cc", "property": "effective masses", "method": {"name": "r²SCAN without spin–orbit coupling or phonons, as the bare bands' conductivity masses, averaged over each edge's carriers at 300 K", "program": "The DFT code and BoltzTraP2 26.3.1", "known_error": "In our tests against HSE06 with spin–orbit coupling, r²SCAN's mean masses were 8% off for the electrons of 12 semiconductors and 13% off for the holes of nine, which were mostly too light."}, "notes": ["A carrier's mass is the harmonic mean over directions.", "The distance to the next band is the least at one k-point, among the states within 0.1 eV of the edge.", "Spin–orbit coupling on its heavy atoms can change the masses markedly.", "The remaining notes are on the crystal's structure and ground state.", "The gap in r²SCAN is typically 20 to 30% too narrow, by our tests."], "values": {"electron_mass_mₑ": 0.17, "electron_masses_by_direction_mₑ": {"at 33° from c": 0.17, "at 33° from the normal to the bc plane": 0.17, "along b": 0.18}, "electron_density_of_states_mass_mₑ": 0.17, "effective_density_of_conduction_states_at_300_K_per_cm3": 1.7e+18, "conduction_bottom_at": "Γ", "distance_to_the_next_conduction_band_eV": 0.8, "hole_mass_mₑ": 0.65, "hole_masses_by_direction_mₑ": {"at 7° from the normal to the ab plane": 0.27, "at 7° from a": 1.9, "along b": 2.3}, "hole_density_of_states_mass_mₑ": 1.0, "effective_density_of_valence_states_at_300_K_per_cm3": 2.6e+19, "valence_top_at": "Γ", "distance_to_the_next_valence_band_eV": 0.08}, "structure": {"cell": {"a": 6.892, "b": 11.945, "c": 6.883, "beta": 109.36}, "sites": [["Zn", "4a", 0, 0.0814, 0], ["Zn", "4a", 0.0364, 0.2355, 0.5023], ["Zn", "4a", 0.0449, 0.3993, 0.0326], ["Te", "4a", 0.4021, 0.0859, 0.1348], ["S", "4a", 0.4005, 0.2568, 0.6368], ["S", "4a", 0.4022, 0.4171, 0.1359]], "relaxed_in": "r²SCAN", "starting_structure": "a calculated one from the Alexandria database"}, "ground_state": {"method": "r²SCAN", "program": "dft", "energy_above_hull_meV_per_atom": 42, "magnetic_order": "none"}, "run_times": {"this_property": ["r²SCAN single point with band energies, 5 runs (12 atoms, 36 k-points): from 25 s (bands at 68 k-points) to 71 s (bands at 320 k-points) on 16 vCPUs, summing to 4.5 min.", "BoltzTraP2, band interpolation and Boltzmann transport (12 atoms, 4 bands, 579 irreducible k-points): 5 s on 4 vCPUs (Intel Xeon).", "Together these used 73 vCPU-minutes."]}}